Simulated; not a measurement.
{"formula": "Sc2PtGa", "space_group": "P2_1/m", "property": "electric field gradients and quadrupole couplings", "method": {"name": "r²SCAN", "program": "dft", "known_error": "These runs use's own PAW data, which differ from the ground state's."}, "notes": ["The gradients are for atoms at rest. Vzz is the tensor's principal value of largest size. A coupling is the size of eQVzz/h, for the isotope's tabulated quadrupole moment Q (Stone, IAEA, INDC(NDS)-0833, 2021). A site's number counts its element's sites in the structure's order.", "Spin–orbit coupling is left out, which can move the gradients at and beside Pt. In our tests it moved some heavy elements' by next to nothing, and Bi's in Bi₂Se₃ by over half.", "We haven't compared a gradient at Pt with measurement, so the known error doesn't cover it."], "caution": "Some of these results are doubtful; see the notes after them.", "structure": {"cell": {"a": 5.622, "b": 4.43, "c": 6.662, "beta": 115.18}, "sites": [["Sc", "2e", 0.1774, 0.25, 0.4098], ["Sc", "2e", 0.2417, 0.25, 0.9066], ["Pt", "2e", 0.6426, 0.25, 0.3099], ["Ga", "2e", 0.6829, 0.25, 0.7875]], "relaxed_in": "r²SCAN", "starting_structure": "a guess, made by putting other elements into another crystal's structure, and relaxing or resizing it with learned potentials"}, "values": {"sites": {"Sc1": {"Vzz_1e21_V_per_m2": 2.27, "asymmetry": 0.4, "isotope": "45Sc", "quadrupole_coupling_size_MHz": 12.1, "highest_NQR_line_MHz": 2.54}, "Sc2": {"Vzz_1e21_V_per_m2": -0.51, "asymmetry": 0.19, "isotope": "45Sc", "quadrupole_coupling_size_MHz": 2.73, "highest_NQR_line_MHz": 0.582}, "Pt": {"Vzz_1e21_V_per_m2": 22.8, "asymmetry": 0.63, "Vzz_axis": "at 29° to its shortest bond (to Sc)"}, "Ga": {"Vzz_1e21_V_per_m2": 9.29, "asymmetry": 0.06, "isotope": "69Ga", "quadrupole_coupling_size_MHz": 38.4, "highest_NQR_line_MHz": 19.2}}}, "ground_state": {"method": "r²SCAN", "program": "dft", "energy_above_hull_meV_per_atom": 0, "magnetic_order": "none"}, "notes_on_the_results": {"notes": ["By Löwdin's projections in the DFT code, Pt's d orbitals hold 8.94 electrons, and dxy + dx²−y² − (dxz + dyz)/2 − dz² is −0.03, with z along the axis of Vzz. These counts move charge from anions to cations, so they compare only between sites with like neighbours, and to about 0.03 electron. A positive imbalance makes Vzz more positive, but uneven p orbitals, which aren't counted, often outweigh it.", "The gradient at Pt is what is left of large parts that cancel.", "At Sc1, Sc2 and Ga, a coarser mesh of k-points may change the gradient by up to a quarter, or by 0.04 × 10²¹ V/m² where it is small.", "The remaining notes are on the crystal's structure and ground state.", "Learned potentials relaxed some other structures of this formula and put them higher, and DFT didn't calculate them, so one may still be lower."]}, "run_times": {"this_property": ["r²SCAN single point with electric field gradients (8 atoms, 2,600 k-points): 60 s on 16 vCPUs (Intel Xeon).", "r²SCAN single point with electric field gradients on a coarser k-mesh as a check (8 atoms, 1,260 k-points): 2.5 min on 4 vCPUs (Intel Xeon).", "r²SCAN single point (8 atoms, 576 k-points): 15 s on 16 vCPUs (AMD EPYC).", "Together these used 30 vCPU-minutes."]}}